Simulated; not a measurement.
{"formula": "Zn4(P2S6)3", "space_group": "C2/m", "property": "point defect", "of": {"defect": "Cl on S's site", "site": ["S", "8j", 0.0842, 0.3498, 0.3419]}, "method": {"name": "DD-RSH-CAM supercell at one k-point, with the atoms held where r²SCAN+rVV10 left them after a search in PBEsol, and corrected for its size", "program": "VASP 6.6.1, with our DFT code for the band gap and the permittivities, and pydefect 0.10.1 for the correction", "known_error": "Seventeen donors' levels were 0.19 eV from measured ones on average, but the six deeper than 0.1 eV were 0.4 off and the worst 1.7."}, "notes": ["Only the nearest neighbours are listed, so longer bonds may be left out.", "The remaining notes are on the crystal's structure and ground state.", "The gap in r²SCAN+rVV10 is typically 20 to 30% too narrow, by our tests."], "caution": "Some of these results are doubtful; see the notes after them.", "values": {"host_band_gap_eV": 3.52, "stable_charges": [1, -1], "further_charges_may_be_stable": true, "transition_levels": [{"charges": "+1/-1", "above_valence_band_eV": 2.06, "below_conduction_band_eV": 1.46}]}, "structure": {"cell": {"a": 18.169, "b": 10.608, "c": 6.531, "beta": 95.74}, "sites": [["Zn", "8j", 0.1255, 0.1738, 0.1751], ["P", "4i", 0.0241, 0, 0.8495], ["P", "4i", 0.2805, 0, 0.1228], ["P", "4i", 0.3751, 0, 0.7923], ["S", "4i", 0.0733, 0, 0.3441], ["S", "4i", 0.2583, 0, 0.7954], ["S", "4i", 0.3966, 0, 0.119], ["S", "8j", 0.0804, 0.1621, 0.829], ["S", "8j", 0.0842, 0.3498, 0.3419], ["S", "8j", 0.2474, 0.3383, 0.7469]], "relaxed_in": "r²SCAN+rVV10", "starting_structure": "a measured one from the Crystallography Open Database"}, "ground_state": {"method": "r²SCAN+rVV10", "program": "our DFT code", "energy_above_hull_meV_per_atom": 0, "magnetic_order": "none"}, "notes_on_the_results": {"notes": ["Charges from +1 to −1 were calculated, in a supercell of 56 atoms whose images lie 10.6 Å apart. There, at one mean-value k-point, away from Γ, VASP relaxed 13 defect structures with PBEsol, and then, with r²SCAN+rVV10, the best at each charge that the defect held. A relaxation stops, often at its first step in the second functional, once it is predicted to gain under 4 meV more in the first or 8 meV in the second, and that gain is counted. One that runs out of steps may have up to 50 meV left. The size correction (after Kumagai and Oba) uses a static permittivity of 4.8 to 7.5 by axis. Of three sites it is on the one that is lowest at a charge of +1, by 0.39 and 0.61 eV in PBEsol. Its other charges were started only there, and on another site its levels may differ. Of the six sites that S has, only three were calculated.", "VASP then ran DD-RSH-CAM on three of the defect's structures and on the perfect cell, with the atoms held. Those are the states that were stable in r²SCAN or might become so, and the hybrid hasn't tested any other charge. The valence-band top is the perfect cell's highest level, moved by r²SCAN's step from its k-point to the true top, and the gap of 3.5 eV is DD-RSH-CAM's by our DFT code. DD-RSH-CAM's share of exact exchange falls from 100% at short range to 21% at long range, which is the inverse of the crystal's electronic permittivity, and is half way between at 0.4 Å.", "As the Fermi level rises through the gap, the defect's charge goes from +1 to −1. (+1/−1) lies 2.06 eV above the valence-band top and 1.46 eV below the conduction-band bottom. It takes more than one electron at once, but there the charge 0 lies 0.08 eV higher, so near that a negative U isn't shown.", "Counting from the valence-band top, the study from r²SCAN+rVV10's energies, in HSE06's gap of 2.8 eV, has (+1/0) at 1.49 eV; (0/−1) at 1.58 eV. That puts (+1/0) 1.27 eV and (0/−1) 1.18 eV below HSE06's conduction-band bottom.", "At a charge of +1, it has 1 P at 2.09 Å and 1 Zn at 2.53 Å, where S had 1 P at 2.00 Å and 1 Zn at 2.32 Å. At a charge of −1, it has 1 Zn at 2.21 Å, where S had 1 P at 2.00 Å and 1 Zn at 2.32 Å (of which 1 P is now 3.01 Å away), and lies 0.9 Å off the site.", "At a charge of +1, DD-RSH-CAM leaves a force of 0.7 eV/Å, net of any in the perfect cell, on an atom, so that state might gain up to some tenths of an eV by relaxing."]}, "run_times": {"this_property": ["Our DFT code, r²SCAN DFPT permittivity and Born charges with their ground state (28 atoms, 30 k-points, further k-points of its own for the field's response): 62 s on 16 vCPUs (AMD EPYC).", "Our DFT code, RPA@r²SCAN dielectric matrix at one q-point with its ground state (28 atoms, 2 k-points, 2,612 empty bands, 100 eV screening cutoff): 3.3 min on 16 vCPUs (AMD EPYC).", "Our DFT code, DD-RSH-CAM single point (28 atoms, 30 k-points): 4.5 min on 32 vCPUs (AMD EPYC).", "Our DFT code, DD-RSH-CAM's screened stand-in single point with band energies (28 atoms, 30 k-points, bands at 2 k-points): 4.7 min on 32 vCPUs (AMD EPYC).", "Our DFT code, r²SCAN single point (28 atoms, 24 k-points): 19 s on 4 vCPUs (AMD EPYC).", "Our DFT code, r²SCAN single point (28 atoms, 64 k-points): 10 s on 16 vCPUs (AMD EPYC).", "Our DFT code, r²SCAN single point with band energies, 4 runs (28 atoms): from 8 s (24 k-points, bands at 11 k-points) to 14 s (24 k-points, bands at 47 k-points) on 16 vCPUs (AMD EPYC), summing to 44 s.", "Our DFT code, HSE06 single point with band energies (28 atoms, 30 k-points, bands at 2 k-points): 5.5 min on 32 vCPUs (AMD EPYC).", "Our DFT code, r²SCAN DFPT Γ-point phonons, permittivity and Born charges with their ground state (28 atoms, 30 k-points, further k-points of its own for the field's response): 2.6 min on 16 vCPUs (AMD EPYC).", "pydefect, finite-size charge corrections, 14 runs: 2 to 4 s each on 4 vCPUs (Intel Xeon), summing to 42 s.", "Its runs, timed or not, include those on the perfect crystal, and the semilocal search for the defect's structures."]}}